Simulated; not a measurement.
{"formula": "Mg5In2Sn", "space_group": "I4/mmm", "property": "Bader charges", "method": {"name": "r²SCAN, with Bader's analysis of the density", "program": "our DFT code", "known_error": "In our tests on over 100 crystals, our DFT code's and VASP's mean charges of an element differed by 0.01 e in the median, and by about 0.3 e at most, in perchlorates, where our DFT code's match a calculation with all the electrons."}, "notes": ["Sites are numbered by element in the order of the structure's list, and are given only where an element's atoms differ by 0.05 e or more.", "A Bader charge is not an oxidation state: in a salt it's usually smaller, and in an alloy it also counts how the atoms share the space.", "Our own script averages the atoms' charges, and gives any maximum of the density on a bond between two like atoms of a non-metal or metalloid to those atoms.", "Electrons between the atoms, as in an electride, count as an atom's unless the density has a maximum there.", "The values leave out spin–orbit coupling."], "values": {"mean_charges_e": {"Mg": 1.28, "In": -1.46, "Sn": -3.49}, "charges_of_unlike_sites_e": {"Mg1": 1.04, "Mg2": 1.34}, "mean_basin_volumes_Å3": {"Mg": 9.6, "In": 37.1, "Sn": 57.8}}, "structure": {"cell": {"a": 4.516, "c": 17.626}, "sites": [["Mg", "2a", 0, 0, 0], ["Mg", "8g", 0, 0.5, 0.1254], ["In", "4e", 0, 0, 0.2475], ["Sn", "2b", 0, 0, 0.5]], "relaxed_in": "r²SCAN", "starting_structure": "a calculated one from the Alexandria database"}, "ground_state": {"method": "r²SCAN", "program": "our DFT code", "energy_above_hull_meV_per_atom": 55, "magnetic_order": "none"}, "run_times": {"this_property": ["Our DFT code, r²SCAN single point with Bader charges (8 atoms, 512 k-points): 18 s on 4 vCPUs (AMD EPYC)."]}}